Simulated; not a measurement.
{"material": "amorphous Al₀.₈Sc₀.₂O₁.₅ on Ge", "family": "amorphous insulators on silicon, germanium and other cubic channels", "design": {"channel": "Ge", "host": "Al", "guest": "Sc", "share": 0.2, "nitrogen": 0}, "what": "one cell of amorphous Al₀.₈Sc₀.₂O₁.₅", "formula": "Al40Sc10O75", "method": "Quenched from the melt with the learned potential PET-MAD, which also gave the vibrations, and relaxed with its cell in r²SCAN (our DFT code). The gap with vibrations is from one snapshot, so its difference from the gap at rest is noisy. A gap is at Γ. It passes over one filled level for every 20 anions, and up to as many empty ones that are spread over fewer than ten atoms. The number of empty levels that are passed over is 1 in r²SCAN, 0 in HSE06, and in dielectric-dependent PBE0 0 at rest and 0 in the snapshot. So those four gaps may not all end on the same level. With no empty level passed over in each, and the same filled ones, the gaps would be 4.29, 5.57, 7.07 and 6.66 eV. Our DFT code is version 0.2.0, and VASP is version 6.6.1, in our patched build r10. PET-MAD gives forces in two ways, as the gradient of its energy and by a quicker direct prediction, which needn't agree with it. This cell was quenched with the gradient, and the glasses in the method's own check against measurements with the direct forces. The optical permittivity is from r²SCAN in VASP.", "check_against_measurements": {"summary": "This method failed its check, against internal photoemission from one group on 12 channels and photoemission from seven groups on silicon. Between channels, a change in the insulator's conduction edge over the channel's valence edge was 0.68 eV off (root mean square), where 0.5 was allowed and predicting no change gives 0.70. A change of insulator was 0.69 eV off for electrons, against 0.64, and 0.87 for holes, against 0.92. Without silica, both were about twice as far off as predicting no change. Against internal photoemission, the conduction edges of insulators other than silica lay 0.5 eV too low on silicon, on average, and 0.5 eV too high on germanium. Barriers for holes were 0.7 eV too high on average, and Al₂O₃'s and HfO₂'s on silicon 0.9 to 2.3 eV too high. Nine of the alloy channels weren't compared, SiGe among them. The channel's gap, which the barrier for electrons subtracts, is unchecked, as are the density, the permittivity and the bonds.", "properties": {}}, "caveats": ["By our own rule, a cell is partly crystallised if its cations' strongest Bragg peak is over half a perfect crystal's. Glassy ones have 0.15 to 0.4 of it, and some lie between.", "The hybrid's gaps of these glasses can miss those of real films by about 2 eV either way. Silica's is 9.9 eV against a measured 8.9 (Afanas'ev and Stesmans, 2000)."], "quench_ps": 13.8, "partly_crystallised": false, "density_g_cm3": 3.215, "optical_permittivity_zz": 3.079, "gap_ev": {"r2scan": 4.65, "hse06": 5.565, "dielectric_dependent_pbe0": 7.073, "dielectric_dependent_pbe0_with_vibrations": 6.665}, "cations": {"Al": {"anions_around": 4.575, "median_bond_angstrom": 1.809}, "Sc": {"anions_around": 6.0, "median_bond_angstrom": 2.133}}, "largest_force_left_ev_angstrom": 0.06, "structure_from_learned_potential": {"lattice_angstrom": [[11.232, 0.0, 0.0], [0.0, 11.232, 0.0], [0.0, 0.0, 11.232]], "sites_fractional": [["O", 0.4565, 0.4784, 0.3206], ["O", 0.8482, 0.6055, 0.3999], ["O", 0.2701, 0.4008, 0.4119], ["O", 0.5609, 0.3944, 0.8495], ["Al", 0.5649, 0.6262, 0.6039], ["O", 0.3118, 0.3462, 0.1821], ["Al", 0.0862, 0.4179, 0.6223], ["O", 0.0727, 0.5098, 0.4849], ["Al", 0.0628, 0.7488, 0.8815], ["O", 0.0972, 0.3256, 0.77], ["O", 0.961, 0.4058, 0.2945], ["O", 0.574, 0.7713, 0.6726], ["Al", 0.3286, 0.7882, 0.3008], ["O", 0.905, 0.8132, 0.2109], ["Al", 0.9768, 0.8701, 0.0803], ["O", 0.9021, 0.1905, 0.1888], ["Al", 0.6958, 0.3188, 0.4907], ["Al", 0.2171, 0.395, 0.0685], ["Al", 0.2606, 0.3478, 0.7855], ["Al", 0.2336, 0.8676, 0.5546], ["Sc", 0.4815, 0.8578, 0.0902], ["Sc", 0.3574, 0.1713, 0.193], ["Al", 0.9127, 0.7399, 0.3478], ["Al", 0.9289, 0.4702, 0.4258], ["O", 0.5274, 0.3248, 0.5124], ["Al", 0.2017, 0.09, 0.9], ["Sc", 0.026, 0.1306, 0.6352], ["O", 0.0634, 0.6784, 0.3051], ["Al", 0.2057, 0.2517, 0.4102], ["O", 0.898, 0.4206, 0.032], ["O", 0.1125, 0.2675, 0.5422], ["Al", 0.8154, 0.1266, 0.3351], ["O", 0.6035, 0.6656, 0.4555], ["O", 0.9841, 0.8888, 0.9188], ["Sc", 0.3004, 0.6254, 0.691], ["O", 0.9761, 0.8328, 0.4549], ["Al", 0.5474, 0.7351, 0.8565], ["Al", 0.5562, 0.3828, 0.6911], ["O", 0.896, 0.1898, 0.75], ["O", 0.46, 0.6181, 0.7912], ["O", 0.8956, 0.9753, 0.6909], ["O", 0.6905, 0.2937, 0.6575], ["Al", 0.3112, 0.8474, 0.8344], ["Al", 0.6511, 0.6492, 0.0816], ["O", 0.7163, 0.0429, 0.2412], ["O", 0.1105, 0.9693, 0.5667], ["O", 0.8278, 0.4083, 0.8243], ["O", 0.0629, 0.7351, 0.0472], ["O", 0.2885, 0.417, 0.9293], ["O", 0.6518, 0.9773, 0.6716], ["O", 0.0414, 0.7662, 0.7122], ["Al", 0.0741, 0.1498, 0.1413], ["Sc", 0.5047, 0.1341, 0.4466], ["O", 0.7344, 0.8194, 0.3475], ["O", 0.4522, 0.0859, 0.6249], ["O", 0.7141, 0.5958, 0.9547], ["O", 0.6636, 0.5728, 0.2119], ["O", 0.3434, 0.8743, 0.6742], ["O", 0.086, 0.3102, 0.0874], ["Sc", 0.718, 0.1276, 0.7401], ["O", 0.22, 0.4758, 0.6862], ["Al", 0.9694, 0.8637, 0.6093], ["Al", 0.8288, 0.1214, 0.0513], ["Sc", 0.5764, 0.3911, 0.2307], ["O", 0.6794, 0.8039, 0.1023], ["Al", 0.9484, 0.3512, 0.1585], ["O", 0.0782, 0.973, 0.1604], ["O", 0.969, 0.14, 0.9796], ["Al", 0.7219, 0.843, 0.707], ["O", 0.6605, 0.5095, 0.6495], ["O", 0.3707, 0.9869, 0.1641], ["O", 0.2395, 0.9409, 0.9369], ["O", 0.4706, 0.1887, 0.0544], ["O", 0.2834, 0.6356, 0.3365], ["O", 0.5084, 0.6748, 0.0146], ["O", 0.2082, 0.5347, 0.1449], ["Sc", 0.4592, 0.5059, 0.9405], ["O", 0.1401, 0.1615, 0.2917], ["Al", 0.3049, 0.4824, 0.2722], ["Al", 0.5023, 0.932, 0.6271], ["Al", 0.5851, 0.8105, 0.389], ["Al", 0.153, 0.6328, 0.4299], ["O", 0.2967, 0.1853, 0.8255], ["O", 0.2511, 0.8852, 0.398], ["O", 0.8371, 0.9618, 0.0788], ["Al", 0.803, 0.4213, 0.6709], ["Al", 0.7637, 0.8894, 0.2105], ["O", 0.5659, 0.1711, 0.8312], ["Al", 0.4185, 0.4316, 0.4683], ["O", 0.4299, 0.5489, 0.5728], ["O", 0.6905, 0.8161, 0.8603], ["Al", 0.4326, 0.177, 0.7481], ["O", 0.9459, 0.5075, 0.6614], ["O", 0.7817, 0.0436, 0.8924], ["O", 0.4028, 0.3277, 0.7027], ["Al", 0.2314, 0.9514, 0.0999], ["Al", 0.57, 0.2754, 0.9627], ["O", 0.7059, 0.1748, 0.4361], ["Al", 0.8437, 0.5244, 0.9299], ["O", 0.9474, 0.6304, 0.868], ["O", 0.6888, 0.4218, 0.3719], ["Sc", 0.9615, 0.3006, 0.8792], ["O", 0.342, 0.1707, 0.3971], ["O", 0.5205, 0.9277, 0.4702], ["Sc", 0.0741, 0.9804, 0.3741], ["O", 0.6992, 0.213, 0.0529], ["Al", 0.6976, 0.5781, 0.3617], ["O", 0.4818, 0.7944, 0.27], ["O", 0.2087, 0.1207, 0.057], ["O", 0.4527, 0.8553, 0.8935], ["Al", 0.5954, 0.1198, 0.1391], ["O", 0.9379, 0.0771, 0.4161], ["O", 0.0902, 0.0702, 0.7934], ["Al", 0.9415, 0.026, 0.8433], ["Al", 0.1452, 0.6774, 0.166], ["O", 0.5339, 0.1988, 0.2666], ["O", 0.2116, 0.7105, 0.5543], ["O", 0.2563, 0.7954, 0.1585], ["Al", 0.7135, 0.9201, 0.9757], ["O", 0.8294, 0.7501, 0.6448], ["O", 0.2221, 0.7194, 0.8399], ["O", 0.544, 0.4103, 0.0624], ["O", 0.592, 0.9906, 0.0477], ["O", 0.8477, 0.3728, 0.5233], ["Al", 0.9333, 0.6524, 0.7125]]}, "structure_after_r2scan": {"lattice_angstrom": [[11.326, -0.006, 0.125], [-0.006, 11.216, 0.095], [0.125, 0.095, 11.098]], "sites_fractional": [["O", 0.4585, 0.4725, 0.3175], ["O", 0.8494, 0.6073, 0.3992], ["O", 0.2707, 0.403, 0.4147], ["O", 0.557, 0.3996, 0.8488], ["Al", 0.5665, 0.6302, 0.6067], ["O", 0.3068, 0.3412, 0.1852], ["Al", 0.0842, 0.4174, 0.6281], ["O", 0.0718, 0.5108, 0.4885], ["Al", 0.0628, 0.7433, 0.8797], ["O", 0.095, 0.3326, 0.7794], ["O", 0.9713, 0.4162, 0.2944], ["O", 0.5764, 0.7771, 0.672], ["Al", 0.3275, 0.7887, 0.2969], ["O", 0.8995, 0.8022, 0.2093], ["Al", 0.9772, 0.8642, 0.0798], ["O", 0.9119, 0.1951, 0.2028], ["Al", 0.6955, 0.3172, 0.4909], ["Al", 0.2196, 0.3935, 0.0674], ["Al", 0.2587, 0.3485, 0.7856], ["Al", 0.2352, 0.8654, 0.5534], ["Sc", 0.4812, 0.8607, 0.0863], ["Sc", 0.3582, 0.1684, 0.1977], ["Al", 0.9291, 0.7328, 0.3451], ["Al", 0.9304, 0.4715, 0.4293], ["O", 0.5272, 0.3216, 0.508], ["Al", 0.191, 0.089, 0.8938], ["Sc", 0.0117, 0.1272, 0.6207], ["O", 0.0736, 0.6759, 0.3041], ["Al", 0.205, 0.2541, 0.4121], ["O", 0.8962, 0.4149, 0.0347], ["O", 0.1086, 0.2687, 0.5444], ["Al", 0.8229, 0.1266, 0.3456], ["O", 0.6021, 0.6684, 0.4534], ["O", 0.9859, 0.8839, 0.9165], ["Sc", 0.3017, 0.6242, 0.6912], ["O", 0.9781, 0.8336, 0.4497], ["Al", 0.5487, 0.7431, 0.8474], ["Al", 0.5523, 0.3887, 0.6895], ["O", 0.8897, 0.1911, 0.738], ["O", 0.462, 0.623, 0.788], ["O", 0.8892, 0.9615, 0.6924], ["O", 0.6839, 0.297, 0.6576], ["Al", 0.3103, 0.846, 0.8336], ["Al", 0.6506, 0.6518, 0.0789], ["O", 0.738, 0.0562, 0.2291], ["O", 0.1099, 0.9635, 0.5679], ["O", 0.8202, 0.4024, 0.8278], ["O", 0.0645, 0.7304, 0.047], ["O", 0.292, 0.4184, 0.9272], ["O", 0.6532, 0.9828, 0.6651], ["O", 0.0422, 0.7577, 0.7097], ["Al", 0.0743, 0.1509, 0.1427], ["Sc", 0.5009, 0.1348, 0.4514], ["O", 0.723, 0.8408, 0.351], ["O", 0.4515, 0.0845, 0.6326], ["O", 0.7153, 0.5939, 0.9542], ["O", 0.6648, 0.575, 0.2118], ["O", 0.3425, 0.8704, 0.672], ["O", 0.0888, 0.3102, 0.0883], ["Sc", 0.7113, 0.1306, 0.7417], ["O", 0.2207, 0.475, 0.6819], ["Al", 0.9721, 0.8572, 0.6071], ["Al", 0.8268, 0.1199, 0.0803], ["Sc", 0.5851, 0.3921, 0.2307], ["O", 0.6789, 0.8048, 0.1014], ["Al", 0.9546, 0.3544, 0.1619], ["O", 0.0757, 0.9679, 0.1646], ["O", 0.9595, 0.1382, 0.9878], ["Al", 0.7374, 0.8569, 0.7046], ["O", 0.6619, 0.5123, 0.648], ["O", 0.3665, 0.9874, 0.1589], ["O", 0.2334, 0.9404, 0.9313], ["O", 0.4717, 0.1934, 0.057], ["O", 0.2897, 0.6337, 0.333], ["O", 0.51, 0.6797, 0.0122], ["O", 0.218, 0.5347, 0.1401], ["Sc", 0.4583, 0.5119, 0.942], ["O", 0.1417, 0.1575, 0.2947], ["Al", 0.3099, 0.4798, 0.2695], ["Al", 0.5045, 0.9314, 0.63], ["Al", 0.5781, 0.8151, 0.3887], ["Al", 0.1612, 0.6256, 0.4297], ["O", 0.2898, 0.186, 0.8237], ["O", 0.2486, 0.8858, 0.3939], ["O", 0.8401, 0.9556, 0.0741], ["Al", 0.7992, 0.4189, 0.6722], ["Al", 0.7645, 0.8883, 0.2091], ["O", 0.5614, 0.1747, 0.8354], ["Al", 0.4191, 0.4293, 0.4691], ["O", 0.4363, 0.5441, 0.5755], ["O", 0.6909, 0.8198, 0.8573], ["Al", 0.4299, 0.1785, 0.7529], ["O", 0.9417, 0.5033, 0.6631], ["O", 0.779, 0.0395, 0.8848], ["O", 0.4027, 0.3287, 0.7021], ["Al", 0.229, 0.9523, 0.096], ["Al", 0.5698, 0.2822, 0.9629], ["O", 0.7068, 0.1727, 0.4386], ["Al", 0.8416, 0.5182, 0.9321], ["O", 0.9476, 0.6243, 0.8706], ["O", 0.6921, 0.424, 0.3727], ["Sc", 0.9533, 0.2924, 0.8778], ["O", 0.3389, 0.1719, 0.4015], ["O", 0.5098, 0.9299, 0.4705], ["Sc", 0.0805, 0.9823, 0.3745], ["O", 0.7013, 0.2179, 0.0542], ["Al", 0.6995, 0.5811, 0.3625], ["O", 0.4792, 0.7973, 0.2679], ["O", 0.203, 0.1172, 0.0533], ["O", 0.4512, 0.8602, 0.889], ["Al", 0.5947, 0.124, 0.1368], ["O", 0.9422, 0.0805, 0.4341], ["O", 0.078, 0.0755, 0.7908], ["Al", 0.9358, 0.0207, 0.8448], ["Al", 0.1524, 0.675, 0.161], ["O", 0.5335, 0.1901, 0.2697], ["O", 0.2172, 0.7076, 0.551], ["O", 0.2585, 0.7952, 0.1529], ["Al", 0.7153, 0.9203, 0.9747], ["O", 0.8308, 0.7466, 0.6434], ["O", 0.2223, 0.7169, 0.8403], ["O", 0.5416, 0.4154, 0.0646], ["O", 0.5951, 0.9932, 0.0516], ["O", 0.8466, 0.37, 0.5228], ["Al", 0.9299, 0.6481, 0.714]]}, "run_times": ["r²SCAN and HSE06 on the channel's crystal in our DFT code (8 atoms): 44 s on 16 vCPUs (Intel Xeon).", "melt and quench of the insulator on the channel with PET-MAD, 10 runs (254 atoms): 588 to 1,617 s each on 16 vCPUs (AMD EPYC, Intel Xeon).", "r²SCAN relaxation of the stack in our DFT code, 10 runs (254 atoms): 289 to 778 s each on 16 vCPUs (AMD EPYC, Intel Xeon).", "melt, quench and vibrations of the glass with PET-MAD, on its energy's gradient, 6 runs (125 atoms): 2,497 to 2,616 s each on 4 vCPUs (Intel Xeon).", "r²SCAN relaxation of the glass in our DFT code, 6 runs (125 atoms): 159 to 371 s each on 16 vCPUs (Intel Xeon).", "levels of the glass in our DFT code, once with HSE06 and twice with dielectric-dependent PBE0, 6 runs (125 atoms): 276 to 1,041 s each on 16 vCPUs (Intel Xeon)."]}